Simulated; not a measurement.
{"formula": "AgInSeS", "space_group": "Cc", "property": "surface energy and band edges", "of": {"face": "(0 1 0)", "termination": "Ag, with InSeS at 0.28 Å beneath it as cut"}, "method": {"name": "r²SCAN+rVV10 on a slab, with HSE06 for the band edges that are marked so", "program": "dft", "known_error": "In our tests on ten faces, ionisation energies were on average 0.4 eV off in HSE06 and 0.8 in r²SCAN, and up to 1.1 and 1.7 too low (MgO), and seven faces' affinities 0.3 and 0.4 eV off on average, and up to 0.9 and 1.2; the surface energy is untested."}, "notes": ["The cut breaks 4.1 Ag–S (2.50 Å) and 4.1 In–Se (2.58 Å) bonds per nm², for the two new faces together.", "The slab is bare and stoichiometric. A learned potential (PET-OMat) chose its cut and starting positions, from which r²SCAN+rVV10 relaxed it, with its middle held. A reconstruction may have been missed.", "The remaining notes are on the crystal's structure and ground state.", "r²SCAN+rVV10 puts Cu's and Ag's filled d levels too high, so such a compound's gap is typically 0.6 to 1.1 eV too narrow, and can close."], "values": {"surface_energy_J_per_m2": 0.51, "ionisation_energy_eV": 5.77, "electron_affinity_eV": 5.16, "ionisation_energy_hse06_eV": 6.16, "electron_affinity_hse06_eV": 4.93, "gap_at_face_eV": 0.61, "tensile_surface_stress_averaged_over_directions_N_per_m": 0.4, "outer_atoms_move_out_from_slab_middle_A": {"Ag": -0.81}}, "structure": {"cell": {"a": 8.453, "b": 8.481, "c": 7.111, "beta": 126.01}, "sites": [["Ag", "4a", 0, 0.1519, 0], ["In", "4a", 0.0113, 0.3753, 0.504], ["Se", "4a", 0.1328, 0.1187, 0.746], ["S", "4a", 0.1329, 0.3884, 0.2602]], "relaxed_in": "r²SCAN+rVV10", "starting_structure": "a calculated one from the Open Quantum Materials Database", "slab": {"atoms": 40, "thickness_A": 21.2, "surface_cell": {"a": 7.11, "b": 7.17, "gamma": 107.4}}}, "ground_state": {"method": "r²SCAN+rVV10", "program": "dft", "energy_above_hull_meV_per_atom": 5, "magnetic_order": "none"}, "notes_on_the_results": {"notes": ["Another cut of this face gives 0.52 J/m²."]}, "run_times": {"this_property": ["The learned potential PET-OMat, first guess at the structure, which DFT may not use (8 atoms): 12 s on 4 vCPUs (AMD EPYC).", "The learned potential PET-OMat, screening and relaxations of candidate slabs, 3 runs (at most 128 atoms): from 37 s (1 face) to 4.9 min (13 faces) on 16 vCPUs (AMD EPYC), summing to 6.3 min.", "r²SCAN+rVV10 single point, 20 runs (cell with vacuum): from 15 s (24 atoms, 9 k-points) to 41 s (40 atoms, 16 k-points) on 16 vCPUs, summing to 9.3 min.", "r²SCAN+rVV10 single point, 5 runs: from 18 s (8 atoms, 128 k-points) to 58 s (24 atoms, 9 k-points, cell with vacuum) on 4 vCPUs (AMD EPYC), summing to 3.2 min.", "r²SCAN+rVV10 relaxation in a fixed cell, 12 runs (16 k-points, cell with vacuum): from 33 s (24 atoms, 5 steps) to 80 s (40 atoms, 6 steps) on 16 vCPUs, summing to 9.6 min.", "r²SCAN+rVV10 single point with band energies, 6 runs (cell with vacuum): from 60 s (32 atoms, 20 k-points, bands at 29 k-points) to 94 s (40 atoms, 16 k-points, bands at 20 k-points) on 16 vCPUs, summing to 7.2 min.", "r²SCAN+rVV10 single point with band energies, 2 runs (8 atoms, bands at 1 k-point): 15 s (75 k-points) and 18 s (100 k-points) on 4 vCPUs (AMD EPYC).", "HSE06 single point with band energies (8 atoms, 75 k-points, bands at 1 k-point): 36 s on 16 vCPUs (AMD EPYC).", "HSE06 single point, 6 runs (24 atoms, 9 k-points, cell with vacuum): 6.3 to 8.0 min each on 16 vCPUs (AMD EPYC), summing to 43 min.", "Together these used 21 vCPU-hours.", "These runs were for 6 cuts of its faces together."]}}